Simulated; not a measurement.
{"formula": "Bi2Te3", "space_group": "C2/m", "property": "refractive index and optical absorption", "method": {"name": "r²SCAN+rVV10 by independent particles, moved to HSE06's gap, without excitons, local fields, phonons or spin–orbit coupling", "program": "dft", "known_error": "In our test on PbTe, whose gap spin–orbit coupling nearly closes, this method falsely made it a solar cell of 28% efficiency."}, "notes": ["Local fields would lower the index and the absorption most for light polarised perpendicular to its chains. If p, d or f levels of Bi and Te form a band edge, spin–orbit coupling mixes them, which can brighten a weak or forbidden transition, though not one that parity forbids, and can shrink the spread between polarisations.", "The onsets share the error of HSE06's gap. In our tests on 56 compounds of Tl, Pb or Bi, HSE06 without spin–orbit coupling missed the measured gap by 0.5 eV on average, and was usually too wide.", "Coordinates of k are in the reciprocal axes of the conventional cell.", "The remaining notes are on the crystal's structure and ground state.", "Without spin–orbit coupling, the gap in r²SCAN+rVV10 of a compound of Pb, Bi or Po can be far wider than the real one, as it is in PbTe and Bi₂Te₃.", "With spin–orbit coupling a gap in r²SCAN+rVV10 is usually too narrow, so it needn't be nearer the real one than the gap without."], "caution": "Some of these results are doubtful; see the notes after them.", "structure": {"cell": {"a": 15.744, "b": 4.322, "c": 10.213, "beta": 94.43}, "sites": [["Bi", "4i", 0.0222, 0, 0.2892], ["Bi", "4i", 0.232, 0, 0.6937], ["Te", "4i", 0.1734, 0, 0.1362], ["Te", "4i", 0.3641, 0, 0.5046], ["Te", "4i", 0.4287, 0, 0.1385]], "relaxed_in": "r²SCAN+rVV10", "starting_structure": "a calculated one from the Materials Cloud three-dimensional crystals database, as copied in the data set Massive Atomic Diversity"}, "values": {"refractive_index_at_long_wavelengths": 4.88, "electronic_permittivity": 23.8, "refractive_index_at_589_nm": 5.69, "refractive_index_at_589_nm_by_polarisation": {"at 32° from a": 3.24, "along b": 6.59, "at 37° from c": 6.62}, "birefringence_at_long_wavelengths": 0.461, "birefringence_at_589_nm": 3.371, "abbe_number": null, "onset_of_direct_absorption_at_1_per_μm_eV": 0.89, "onset_above_band_gap_eV": 0.36, "onset_of_direct_absorption_at_10_per_μm_eV": 1.18, "direct_absorption_at_589_nm_per_μm": 70, "efficiency_of_an_ideal_solar_cell_0.5_μm_thick_by_direct_absorption_percent": 13.3}, "measured": ["Measured on Bi2Te3 (R-3m): electronic permittivity 85 (in the basal plane).", "Measured on Bi2Te3 (R-3m): electronic permittivity 50 (along c).", "Measured on Bi2Te3 (R-3m): refractive index 9.2 (single crystal, at 11000 nm, 118 K, infrared).", "Measured on Bi2Te3 (phase not stated): refractive index 9.2 (single crystal, in the basal plane, over 8-14 um wavelength).", "Measured on Bi2Te3 (R-3m): refractive index 9.2.", "Measured on Bi2Te3 (phase not stated): refractive index 9.2 (mean over infrared transmission region)."], "ground_state": {"method": "r²SCAN+rVV10", "program": "dft", "energy_above_hull_meV_per_atom": 66, "magnetic_order": "none"}, "notes_on_the_results": {"notes": ["Spin–orbit coupling takes much of HSE06's gap, so this spectrum, which lacks it, may be far from the real one.", "Every transition is moved up by 0.18 eV, which makes the least direct gap 0.67 eV, as in HSE06. The band gap in HSE06 is 0.53 eV, and without phonons nothing is absorbed between the two.", "The transition across r²SCAN+rVV10's least direct gap, at a point near k = (0.06, 0, 0.15), is weak: its Kane energy 2|p|²/m is 0.41 eV, as a mean over polarisations. The first transition at that point whose mean Kane energy is 1 eV or more lies 0.28 eV higher.", "Some polarisation reaches 1 per μm at 0.84 eV, and at 0.95 eV all of them do, a spread of 0.12 eV. The first polarisation lies at 14° from c and the last along b, 90° apart.", "Up to 8 eV, the mean ε₂, smoothed, has a peak of 40 at 2.4 eV.", "Light of 589 nm lies above the direct gap, so the index there is the real part of a complex one, which we haven't tested and which can change fast with the wavelength. The mean index doesn't rise from 656 nm to 486, where it is 5.97 and 4.15, so it has no Abbe number.", "Sunlight (AM1.5G) offers 65.6 mA/cm² above the band gap of 0.53 eV, of which a film 500 nm thick on a mirror, with no reflection at its front, absorbs 53.7 by direct transitions. With only the radiative loss of a perfect absorber with that gap, a film's efficiency would be 13.3%.", "Spin–orbit coupling, which is left out, narrows the least direct gap by 0.47 eV, and may move the onsets by as much. A solar cell's efficiency could be far from this one.", "Spin–orbit coupling may invert these bands, which would make this spectrum's edge false.", "The remaining notes are on the crystal's structure and ground state.", "The crystal lies 66 meV per atom above another structure of this formula, a measured one (COD 9012064) in space group R-3m."]}, "run_times": {"this_property": ["HSE06 single point with band energies (10 atoms, 60 k-points, bands at 8 k-points): 5.8 min on 16 vCPUs (AMD EPYC).", "r²SCAN+rVV10 single point with independent-particle optics (10 atoms, 108 k-points, 60 empty bands): 12 min on 4 vCPUs (AMD EPYC).", "r²SCAN+rVV10 single point with independent-particle optics (10 atoms, 108 k-points, 1 k-point for the optics, 14 empty bands): 15 s on 16 vCPUs (AMD EPYC).", "Together these used 2.4 vCPU-hours."]}}